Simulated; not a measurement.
{"formula": "HfMo2O8", "space_group": "C2/c", "property": "lattice thermal conductivity", "of": {"temperature_K": 300}, "method": {"name": "the phonons' Boltzmann equation with three-phonon, four-phonon and isotope scattering, and wave-like tunnelling between branches, on forces from r²SCAN", "program": "The DFT code, phono3py 4.13 and FourPhonon 1.3, with our own scripts for the force constants", "known_error": "In our test of r²SCAN near 300 K on 44 crystals that are bonded in three dimensions, it lay typically 13% above single crystals' measured values and 50% above polycrystals', and one in ten was off by a factor of 2."}, "notes": ["The crystal is taken as perfectly ordered, and any mixing of its elements on one kind of site, as in a solid solution, would usually lower the conductivity, and greatly if their masses differ widely.", "The conductivity is a mean over directions, for the perfect lattice as it is at 0 K, whether or not that survives to this temperature.", "The force constants were fitted to the forces in 70 randomly displaced supercells, with Born charges found by perturbation theory with r²SCAN.", "The strongest bonds set the cubic forces' share, which says little of a loosely held atom.", "The carriers' medians are weighted by the heat that each mode carries, and that of the free path needn't be the product of the other two. These medians follow whichever modes still carry the heat, so more scattering can raise them.", "Branches are counted from the lowest at each wavevector.", "The phonons' mesh has 350 wavevectors, and a listed mode's share of the heat is that of all its equivalent wavevectors together. The modes nearest Γ also stand for the longer waves that the mesh misses, so their shares, and those of the lowest frequencies, depend on the mesh. The four-phonon rates are sampled at random, so the lifetime and share of a mode that is scattered mostly that way can be far off.", "Tunnelling between branches is in the conductivity, and is left out of the shares of the heat and of the medians. Tunnelling isn't calculated again for any figure in grains, with one isotope or without four-phonon scattering.", "The grains' walls are taken to scatter every phonon.", "Wavevectors q are in the reciprocal axes of the conventional cell.", "The values leave out spin–orbit coupling.", "The remaining notes are on the crystal's structure and ground state.", "In a wide-gap oxide of Ti, V, Nb, Ta, Mo or W, the gap in r²SCAN is typically 0 to 15% below the measured edge of absorption, by our tests."], "structure": {"cell": {"a": 11.453, "b": 7.882, "c": 7.444, "beta": 122.28}, "sites": [["Hf", "4e", 0, 0.0192, 0.25], ["Mo", "8f", 0.2179, 0.278, 0.7577], ["O", "8f", 0.0931, 0.1127, 0.58], ["O", "8f", 0.1333, 0.4629, 0.6639], ["O", "8f", 0.1451, 0.2034, 0.2873], ["O", "8f", 0.1534, 0.1644, 0.9381]], "relaxed_in": "r²SCAN", "starting_structure": "a calculated one from the Materials Project"}, "values": {"conductivity_W_per_m_K": 2.5, "conductivity_by_axis_W_per_m_K": {"a": 2.6, "b": 1.9, "c": 2.6}, "principal_conductivities_W_per_m_K": [1.9, 2.5, 3.0], "isotopically_pure_conductivity_W_per_m_K": 2.5, "conductivity_in_100_nm_grains_W_per_m_K": 2.0, "lattice_thermal_diffusivity_mm2_per_s": 1.1, "isochoric_heat_capacity_MJ_per_m3_K": 2.33, "heat_carriers": {"median_free_path_nm": 15, "median_speed_km_per_s": 2.6, "median_lifetime_ps": 5.5, "percent_of_heat_capacity_that_carries_half_the_heat": 0.73}, "frequency_below_which_heat_is_carried_cm-1": {"50%": 50, "90%": 390}, "percent_of_heat_by_frequency_cm-1": {"0 to 100": 71, "100 to 200": 11, "200 to 300": 4, "300 to 400": 5, "400 to 500": 2, "500 to 600": 1, "600 to 700": 4, "over 700": 3}, "percent_of_heat_by_branch": {"1": 18, "2": 27, "3": 16, "4": 4, "5": 2, "6": 2, "7 to 66": 30}, "modes_that_carry_the_most_heat": [{"branch": 3, "at": "q = (1/5, 0, 0)", "equivalent_wavevectors": 2, "frequency_cm-1": 40, "speed_km_per_s": 5.6, "lifetime_ps": 21, "percent_of_heat": 4.2}, {"branch": 2, "at": "q = (0, 1/5, 0)", "equivalent_wavevectors": 2, "frequency_cm-1": 33, "speed_km_per_s": 3.7, "lifetime_ps": 26, "percent_of_heat": 3.2}, {"branch": 2, "at": "q = (1/5, 0, −1/7)", "equivalent_wavevectors": 2, "frequency_cm-1": 22, "speed_km_per_s": 3.1, "lifetime_ps": 42, "percent_of_heat": 2.6}, {"branch": 1, "at": "q = (1/5, 1/5, −1/7)", "equivalent_wavevectors": 4, "frequency_cm-1": 28, "speed_km_per_s": 2.9, "lifetime_ps": 23, "percent_of_heat": 2.5}, {"branch": 1, "at": "q = (0, 0, 1/7)", "equivalent_wavevectors": 2, "frequency_cm-1": 22, "speed_km_per_s": 3.0, "lifetime_ps": 38, "percent_of_heat": 2.3}, {"branch": 2, "at": "q = (1/5, 1/5, −1/7)", "equivalent_wavevectors": 4, "frequency_cm-1": 38, "speed_km_per_s": 3.3, "lifetime_ps": 16, "percent_of_heat": 2.3}, {"branch": 2, "at": "q = (1/5, 0, 0)", "equivalent_wavevectors": 2, "frequency_cm-1": 26, "speed_km_per_s": 3.5, "lifetime_ps": 29, "percent_of_heat": 2.2}, {"branch": 3, "at": "q = (0, 0, 1/7)", "equivalent_wavevectors": 2, "frequency_cm-1": 44, "speed_km_per_s": 5.4, "lifetime_ps": 11, "percent_of_heat": 2.2}], "heat_capacity_weighted_anharmonic_linewidth_percent_of_frequency": 2.6, "cubic_forces_at_classical_thermal_displacements_percent_of_harmonic": 13, "four_phonon_percent_of_heat_carrying_phonons_scattering": 19, "tunnelling_percent_of_conductivity": 16}, "ground_state": {"method": "r²SCAN", "program": "dft", "energy_above_hull_meV_per_atom": 0, "magnetic_order": "none"}, "notes_on_the_results": {"notes": ["The direction of the lowest principal value lies along b.", "The conductivity would be 24% higher without four-phonon scattering, and unchanged in the relaxation-time approximation.", "Our own correction for the longest sound waves, which phono3py's mesh samples poorly, gives 13% of the conductivity.", "A separate calculation of its harmonic spectrum, by frozen waves, found no imaginary mode at its own wavevectors."]}, "run_times": {"this_property": ["Drawing of randomly displaced supercells: 2 s on 4 vCPUs (AMD EPYC).", "r²SCAN single point, 56 runs: from 9 s (110 atoms, 2 k-points) to 27 s (110 atoms, 6 k-points) on 16 vCPUs (AMD EPYC), summing to 15 min.", "r²SCAN single point, 18 runs: from 19 s to 28 s (both of those: 66 atoms, 4 k-points) on 4 vCPUs (AMD EPYC), summing to 6.6 min.", "r²SCAN DFPT permittivity and Born charges with their ground state (22 atoms, 36 k-points, 36-point k-mesh for the density and further k-points of its own for the field's response): 4 s on one H100 GPU.", "phono3py and FourPhonon, phonon Boltzmann transport with three-phonon scattering and randomly sampled four-phonon processes, after a fit of force constants to given forces (22 atoms, 350 three-phonon q-points): 8.3 min on 16 vCPUs (Intel Xeon).", "Together these used 6.6 vCPU-hours and 4 s of an H100."]}}